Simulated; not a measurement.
{"formula": "Ba2Zr3S8", "space_group": "C2/m", "property": "electric field gradients and quadrupole couplings", "method": {"name": "r²SCAN+rVV10", "program": "dft", "known_error": "In our tests on 74 crystals, 83 quadrupole couplings of various elements lay typically 10% from the measured ones, and within 25% four times in five, though small ones can be far off."}, "notes": ["The gradients are for atoms at rest. Vzz is the tensor's principal value of largest size. A coupling is the size of eQVzz/h, for the isotope's tabulated quadrupole moment Q (Stone, IAEA, INDC(NDS)-0833, 2021). A site's number counts its element's sites in the structure's order.", "The remaining notes are on the crystal's structure and ground state.", "The gap in r²SCAN+rVV10 is typically 20 to 30% too narrow, by our tests."], "caution": "Some of these results are doubtful; see the notes after them.", "structure": {"cell": {"a": 14.863, "b": 7.653, "c": 6.583, "beta": 108.23}, "sites": [["Ba", "4i", 0.2637, 0, 0.8281], ["Zr", "2a", 0, 0, 0], ["Zr", "4h", 0, 0.2618, 0.5], ["S", "4i", 0.0994, 0, 0.3977], ["S", "4i", 0.39, 0, 0.5337], ["S", "8j", 0.1001, 0.2308, 0.8928]], "relaxed_in": "r²SCAN+rVV10", "starting_structure": "a calculated one from the Alexandria database"}, "values": {"sites": {"Ba": {"Vzz_1e21_V_per_m2": -10.5, "asymmetry": 0.13, "isotope": "137Ba", "quadrupole_coupling_size_MHz": 60.1, "highest_NQR_line_MHz": 30.1}, "Zr1": {"Vzz_1e21_V_per_m2": 4.0, "asymmetry": 0.53, "isotope": "91Zr", "quadrupole_coupling_size_MHz": 17.0, "highest_NQR_line_MHz": 4.86}, "Zr2": {"Vzz_1e21_V_per_m2": -3.88, "asymmetry": 0.82, "isotope": "91Zr", "quadrupole_coupling_size_MHz": 16.5, "highest_NQR_line_MHz": 4.5}, "S1": {"Vzz_1e21_V_per_m2": 2.0, "asymmetry": 0.82, "Vzz_axis": "along b", "isotope": "33S", "quadrupole_coupling_size_MHz": 3.35, "highest_NQR_line_MHz": 1.86}, "S2": {"Vzz_1e21_V_per_m2": -1.78, "asymmetry": 0.75, "Vzz_axis": "at 85° to its shortest bond (to Zr)", "isotope": "33S", "quadrupole_coupling_size_MHz": 2.98, "highest_NQR_line_MHz": 1.62}, "S3": {"Vzz_1e21_V_per_m2": -2.09, "asymmetry": 0.79, "Vzz_axis": "along b", "isotope": "33S", "quadrupole_coupling_size_MHz": 3.5, "highest_NQR_line_MHz": 1.92}}}, "ground_state": {"method": "r²SCAN+rVV10", "program": "dft", "energy_above_hull_meV_per_atom": 52, "magnetic_order": "none"}, "notes_on_the_results": {"notes": ["By Löwdin's projections, S1's p orbital along the axis of Vzz holds 1.58 electrons, and the two across it 1.60 each on average; S2's p orbital along the axis of Vzz holds 1.63 electrons, and the two across it 1.55 each on average; S3's p orbital along the axis of Vzz holds 1.62 electrons, and the two across it 1.57 each on average. These counts move charge from anions to cations, so they compare only between sites with like neighbours, and to about 0.03 electron. In our tests an imbalance of under 0.2 electron followed the gradient poorly.", "Where the asymmetry is near 1, Vzz's sign and axis say little."]}, "run_times": {"this_property": ["r²SCAN+rVV10 single point with electric field gradients (13 atoms, 120 k-points): 11 s on 16 vCPUs (AMD EPYC).", "r²SCAN+rVV10 single point (13 atoms, 120 k-points): 10 s on 16 vCPUs (AMD EPYC).", "Together these used 5.6 vCPU-minutes."]}}